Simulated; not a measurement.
{"material": "amorphous Nb₀.₉Sr₀.₁O₂.₃₅ on GaN", "family": "amorphous insulators on GaN and silicon carbide", "design": {"channel": "GaN", "host": "Nb", "guest": "Sr", "share": 0.1, "nitrogen": 0}, "what": "one cell of amorphous Nb₀.₉Sr₀.₁O₂.₃₅", "formula": "Nb26Sr3O68", "method": "Quenched from the melt with the learned potential PET-MAD, which also gave the vibrations, and relaxed with its cell in r²SCAN (our DFT code). The gap with vibrations is from one snapshot, so its difference from the gap at rest is noisy. A gap is at Γ. It passes over one filled level for every 20 anions, and up to as many empty ones that are spread over fewer than ten atoms. The number of empty levels that are passed over is 0 in r²SCAN, 0 in HSE06, and in dielectric-dependent PBE0 0 at rest and 1 in the snapshot. So those four gaps may not all end on the same level. With no empty level passed over in each, and the same filled ones, the gaps would be 3.54, 4.59, 5.46 and 4.81 eV. Our DFT code is version 0.2.0, and VASP is version 6.6.1, in our patched build r10. PET-MAD gives forces in two ways, as the gradient of its energy and by a quicker direct prediction, which needn't agree with it. This cell was quenched with the gradient, and the glasses in the method's own check against measurements with the direct forces. The optical permittivity is from r²SCAN in VASP.", "check_against_measurements": {"summary": "Barriers for holes were compared with 18 photoemission values from three groups, mostly of simple oxides on GaN. A change of insulator within one group's values was 0.63 eV off, against 1.03 eV for predicting no change, but among the metal oxides alone it was hardly better than predicting no change. Barriers for electrons failed the same check (1.6 eV off, no better than no change), and oxynitrides, the interface's own dipole and the other properties are unchecked.", "properties": {"barrier for holes": {"bar": "missed, with an error in a change of 0.63 eV, where 0.5 was allowed and predicting no change gives 1.03", "least_change_taken_as_resolved": "0.65 eV"}}, "failed": {"barrier for electrons": "an error in a change of 1.63 eV, against a bar of 0.50 and 1.60 for predicting no change"}}, "known_limit": "Against 12 measured cases on GaN and SiC, ten of this method's conduction edges were within about 0.8 eV, as often high as low. MgO's was about 3 eV too low, and that of an oxide of Al and Ti 1.5 eV too high. So a change in the barrier for electrons between insulators was no better than predicting none.", "caveats": ["By our own rule, a cell is partly crystallised if its cations' strongest Bragg peak is over half a perfect crystal's. Glassy ones have 0.15 to 0.4 of it, and some lie between.", "The hybrid's gaps of these glasses can miss those of real films by about 2 eV either way. Silica's is 9.9 eV against a measured 8.9 (Afanas'ev and Stesmans, 2000), and MgO's barriers on GaN are 2.3 eV for holes and 0.1 for electrons, against a measured 1.2 and 2.8 (Supardan and colleagues, 2019)."], "quench_ps": 15.0, "partly_crystallised": false, "density_g_cm3": 3.917, "optical_permittivity_zz": 3.829, "gap_ev": {"r2scan": 3.542, "hse06": 4.592, "dielectric_dependent_pbe0": 5.462, "dielectric_dependent_pbe0_with_vibrations": 5.074}, "cations": {"Nb": {"anions_around": 5.385, "median_bond_angstrom": 1.943}, "Sr": {"anions_around": 7.0, "median_bond_angstrom": 2.633}}, "largest_force_left_ev_angstrom": 0.048, "structure_from_learned_potential": {"lattice_angstrom": [[11.728, 0.0, 0.0], [0.0, 11.728, 0.0], [0.0, 0.0, 11.728]], "sites_fractional": [["O", 0.8498, 0.8977, 0.8655], ["O", 0.8936, 0.7268, 0.3571], ["O", 0.102, 0.3732, 0.5596], ["O", 0.4832, 0.1408, 0.0659], ["Nb", 0.3944, 0.6907, 0.7251], ["O", 0.2032, 0.2545, 0.7186], ["O", 0.2583, 0.4829, 0.4121], ["Nb", 0.9661, 0.2862, 0.3333], ["Nb", 0.0517, 0.3367, 0.7199], ["O", 0.122, 0.8298, 0.1527], ["O", 0.5988, 0.3218, 0.3603], ["Nb", 0.6726, 0.1734, 0.3577], ["O", 0.8013, 0.143, 0.9167], ["O", 0.7627, 0.4991, 0.3682], ["O", 0.6365, 0.5128, 0.7134], ["Nb", 0.4071, 0.036, 0.4481], ["O", 0.9319, 0.6372, 0.8231], ["O", 0.4244, 0.2068, 0.8592], ["Nb", 0.9516, 0.6096, 0.9886], ["O", 0.0588, 0.6042, 0.5819], ["O", 0.8234, 0.2448, 0.3896], ["O", 0.9967, 0.2442, 0.8442], ["Nb", 0.7569, 0.6589, 0.4266], ["O", 0.401, 0.1131, 0.5872], ["Sr", 0.7346, 0.7145, 0.7523], ["Nb", 0.4035, 0.511, 0.9482], ["O", 0.5396, 0.7584, 0.6394], ["O", 0.2911, 0.4206, 0.9932], ["Nb", 0.3172, 0.5851, 0.2944], ["O", 0.4463, 0.5001, 0.2656], ["O", 0.4397, 0.8863, 0.469], ["O", 0.9639, 0.0145, 0.4884], ["O", 0.9668, 0.6795, 0.1388], ["Nb", 0.1078, 0.0213, 0.4046], ["Nb", 0.8292, 0.0131, 0.5743], ["Nb", 0.6578, 0.6198, 0.0978], ["O", 0.5242, 0.7232, 0.8408], ["O", 0.0833, 0.4668, 0.7898], ["Nb", 0.4831, 0.7898, 0.9829], ["O", 0.3195, 0.832, 0.7261], ["O", 0.652, 0.7839, 0.4374], ["Sr", 0.1054, 0.3036, 0.0182], ["Nb", 0.1292, 0.9901, 0.085], ["Nb", 0.914, 0.0311, 0.8627], ["Nb", 0.1893, 0.943, 0.7178], ["O", 0.9993, 0.0354, 0.0132], ["O", 0.783, 0.6173, 0.9989], ["O", 0.1072, 0.6736, 0.943], ["O", 0.3846, 0.6406, 0.5742], ["O", 0.2018, 0.8929, 0.9669], ["O", 0.0044, 0.4428, 0.3626], ["O", 0.9781, 0.2692, 0.1841], ["O", 0.439, 0.3274, 0.6682], ["O", 0.4162, 0.5195, 0.7879], ["O", 0.705, 0.142, 0.2161], ["Nb", 0.3887, 0.0854, 0.9642], ["Nb", 0.5562, 0.398, 0.7633], ["O", 0.2474, 0.6197, 0.1501], ["O", 0.6497, 0.4563, 0.1532], ["Sr", 0.6596, 0.2618, 0.0478], ["O", 0.4642, 0.9453, 0.9344], ["O", 0.183, 0.9872, 0.5674], ["O", 0.3826, 0.7076, 0.3566], ["O", 0.5167, 0.1037, 0.3603], ["O", 0.7984, 0.876, 0.6233], ["O", 0.5779, 0.5834, 0.4388], ["O", 0.092, 0.8045, 0.7215], ["O", 0.2952, 0.0515, 0.7903], ["O", 0.6724, 0.6542, 0.2459], ["O", 0.7092, 0.0646, 0.4795], ["O", 0.7971, 0.6382, 0.5678], ["O", 0.0714, 0.1869, 0.3975], ["O", 0.2339, 0.6274, 0.7411], ["O", 0.368, 0.8088, 0.0964], ["O", 0.7884, 0.3751, 0.9122], ["O", 0.4993, 0.6061, 0.0517], ["Nb", 0.6138, 0.4736, 0.3145], ["Nb", 0.5046, 0.7309, 0.4884], ["O", 0.9891, 0.4693, 0.0187], ["O", 0.0823, 0.8685, 0.3679], ["O", 0.2714, 0.0516, 0.3725], ["Nb", 0.8146, 0.2721, 0.8072], ["O", 0.2404, 0.1069, 0.041], ["Nb", 0.0306, 0.7398, 0.2775], ["Nb", 0.1096, 0.5004, 0.4694], ["O", 0.0602, 0.0148, 0.7829], ["Nb", 0.0809, 0.6485, 0.741], ["O", 0.6593, 0.2705, 0.7511], ["O", 0.8534, 0.0983, 0.7096], ["O", 0.0991, 0.0385, 0.2343], ["O", 0.3383, 0.6775, 0.9285], ["Nb", 0.3488, 0.2004, 0.7143], ["O", 0.5346, 0.408, 0.9295], ["O", 0.6235, 0.7828, 0.0531], ["O", 0.8959, 0.3423, 0.6777], ["Nb", 0.224, 0.7434, 0.0373], ["O", 0.1281, 0.6364, 0.3421]]}, "structure_after_r2scan": {"lattice_angstrom": [[11.458, -0.211, 0.041], [-0.211, 11.637, 0.484], [0.041, 0.484, 12.0]], "sites_fractional": [["O", 0.8537, 0.8572, 0.8696], ["O", 0.8953, 0.7135, 0.3628], ["O", 0.0484, 0.3576, 0.5345], ["O", 0.4644, 0.1298, 0.0546], ["Nb", 0.3978, 0.6916, 0.7298], ["O", 0.1963, 0.2579, 0.6758], ["O", 0.2502, 0.4744, 0.4181], ["Nb", 0.965, 0.2954, 0.3168], ["Nb", 0.0335, 0.3181, 0.7022], ["O", 0.1485, 0.8444, 0.1658], ["O", 0.5951, 0.3153, 0.3655], ["Nb", 0.6696, 0.1681, 0.3634], ["O", 0.8036, 0.0963, 0.9172], ["O", 0.7588, 0.4948, 0.3862], ["O", 0.6436, 0.4965, 0.7456], ["Nb", 0.389, 0.0295, 0.4541], ["O", 0.9565, 0.6418, 0.8249], ["O", 0.3959, 0.2154, 0.8491], ["Nb", 0.9679, 0.6491, 0.9932], ["O", 0.0586, 0.5908, 0.5663], ["O", 0.8254, 0.2444, 0.3865], ["O", 0.0025, 0.2127, 0.8283], ["Nb", 0.7523, 0.6534, 0.4368], ["O", 0.4019, 0.1285, 0.5726], ["Sr", 0.7401, 0.6989, 0.7564], ["Nb", 0.3989, 0.5219, 0.9638], ["O", 0.5484, 0.7342, 0.6407], ["O", 0.2759, 0.4387, 0.0126], ["Nb", 0.3168, 0.5866, 0.302], ["O", 0.4447, 0.5023, 0.2743], ["O", 0.4323, 0.8815, 0.4855], ["O", 0.9771, 0.031, 0.4946], ["O", 0.9597, 0.7144, 0.1414], ["Nb", 0.1065, 0.0334, 0.3872], ["Nb", 0.8364, 0.0067, 0.5763], ["Nb", 0.6706, 0.6306, 0.1025], ["O", 0.5328, 0.7312, 0.8382], ["O", 0.07, 0.4467, 0.768], ["Nb", 0.5039, 0.8038, 0.9721], ["O", 0.322, 0.8329, 0.7253], ["O", 0.6532, 0.7853, 0.44], ["Sr", 0.0745, 0.325, 0.9954], ["Nb", 0.1306, 0.0073, 0.0872], ["Nb", 0.9159, 0.997, 0.8569], ["Nb", 0.1912, 0.9351, 0.6933], ["O", 0.0022, 0.9983, 1.0], ["O", 0.7949, 0.6167, 0.0015], ["O", 0.113, 0.7422, 0.9651], ["O", 0.3682, 0.6475, 0.5859], ["O", 0.2556, 0.9361, 0.9978], ["O", 0.0025, 0.4555, 0.3301], ["O", 0.9586, 0.281, 0.1723], ["O", 0.4487, 0.3358, 0.669], ["O", 0.4129, 0.5244, 0.8028], ["O", 0.6986, 0.1435, 0.2246], ["Nb", 0.3706, 0.0805, 0.9536], ["Nb", 0.5389, 0.3908, 0.7904], ["O", 0.255, 0.6301, 0.1573], ["O", 0.6564, 0.4587, 0.1667], ["Sr", 0.6456, 0.2676, 0.0595], ["O", 0.474, 0.9556, 0.9161], ["O", 0.2043, 0.9957, 0.5443], ["O", 0.3852, 0.7077, 0.3604], ["O", 0.5102, 0.0935, 0.3695], ["O", 0.8146, 0.8612, 0.6206], ["O", 0.5708, 0.5816, 0.4443], ["O", 0.0991, 0.7942, 0.6722], ["O", 0.2893, 0.0498, 0.768], ["O", 0.6755, 0.6551, 0.2498], ["O", 0.7115, 0.0555, 0.4844], ["O", 0.795, 0.6269, 0.575], ["O", 0.0852, 0.1993, 0.3687], ["O", 0.224, 0.6266, 0.7667], ["O", 0.4052, 0.8106, 0.0991], ["O", 0.8362, 0.3313, 0.9402], ["O", 0.5144, 0.6082, 0.0533], ["Nb", 0.6137, 0.4724, 0.3195], ["Nb", 0.503, 0.7253, 0.4909], ["O", 0.0228, 0.5158, 0.0326], ["O", 0.0624, 0.8797, 0.3636], ["O", 0.271, 0.0425, 0.3463], ["Nb", 0.8088, 0.243, 0.8292], ["O", 0.2183, 0.139, 0.0248], ["Nb", 0.0305, 0.7504, 0.2779], ["Nb", 0.0937, 0.4945, 0.4541], ["O", 0.0589, 0.9855, 0.7657], ["Nb", 0.0788, 0.6367, 0.7172], ["O", 0.6424, 0.2628, 0.8254], ["O", 0.8454, 0.078, 0.7121], ["O", 0.0755, 0.0518, 0.2226], ["O", 0.3451, 0.6931, 0.9388], ["Nb", 0.3421, 0.2038, 0.6954], ["O", 0.5153, 0.4054, 0.9539], ["O", 0.6492, 0.7916, 0.0403], ["O", 0.8677, 0.3235, 0.6902], ["Nb", 0.2479, 0.7654, 0.0544], ["O", 0.1335, 0.6451, 0.3408]]}, "run_times": ["r²SCAN and HSE06 on the channel's crystal in our DFT code (4 atoms): 11 s on 16 vCPUs (Intel Xeon).", "melt and quench of the insulator on the channel with PET-MAD, 10 runs (281 atoms): 1,310 to 5,133 s each on 16 vCPUs (AMD EPYC).", "r²SCAN relaxation of the stack in our DFT code, 10 runs (371 atoms): 496 to 934 s each on 16 vCPUs (AMD EPYC, Intel Xeon).", "melt, quench and vibrations of the glass with PET-MAD, on its energy's gradient, 6 runs (97 atoms): 1,658 to 2,644 s each on 4 vCPUs (AMD EPYC, Intel Xeon).", "r²SCAN relaxation of the glass in our DFT code, 6 runs (97 atoms): 159 to 542 s each on 16 vCPUs (AMD EPYC, Intel Xeon).", "levels of the glass in our DFT code, once with HSE06 and twice with dielectric-dependent PBE0, 6 runs (97 atoms): 219 to 606 s each on 16 vCPUs (AMD EPYC, Intel Xeon)."]}